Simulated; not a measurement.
{"what": "the Hf 4f XPS line, atom by atom", "series": ["the Hf 4f line in this stack, by the atom's bonds and depth, with typical atoms of the commonest and the most unlike bondings"], "stack": "monoclinic HfO₂(001) between Ti₃AlC(001) electrodes", "model": "The clean cell has 276 atoms and an area of 132 Å², with sides of 11.5 and 11.6 Å. It repeats the electrode and the oxide with no vacuum, so it's a shorted capacitor with two interfaces, whose outer planes of metal are 18.8 Å apart. The electrode is 5 atomic planes of cubic antiperovskite Ti₃AlC(001), ending in its planes of Ti and Al, as a stand-in for TiAlC. It's strained by −1.7% and −3.0% in the plane, to fit the oxide, which has r²SCAN's lattice. The oxide has its exact formula, with no further oxygen for the electrode. From interface 1 to 2, its planes of 10 cations have 10, 20, 20, 20, 20, 20 and 10 O atoms before, between and after them. The learned potential PET-MAD annealed its faces from 2200 K, with springs that kept the electrode whole and the layers from mixing. r²SCAN took the lowest of 2 such stacks, tried 14 local disturbances on it (none of the last round lowered it by over 0.06 eV), and relaxed its atoms and period. It is one model, and a real interface has many structures.", "method": "XPS binding energies by ΔSCF in VASP 6.6.1, with plane waves to 420 eV and PAW potentials, in the meta-GGA r²SCAN, the meta-GGA LAK and the GGA PBEsol, each self-consistent. A binding energy is the total energy with one core electron taken from one atom, less the ground state's, with the atoms held. The valence electrons relax about the hole. The hole is spherical and has no spin, and the other core electrons are frozen, so there are no multiplets, spin–orbit splittings, satellites or widths. The structures were relaxed beforehand in our DFT code's r²SCAN. The runs have the one k-point (¼, ¼, 0), 0.2 eV of Gaussian smearing and no spin. The electron goes to the Fermi level, so the cell stays neutral. The hole's periodic images are removed by this study's own model of a Gaussian charge between grounded plates, with the oxide's calculated optical permittivity. The metal's electrons screen the hole, partly on its own atom, whose gain is counted in the bands within about 1 eV of the Fermi level. Holes are made only in the metal and within about 5.5 Å of it, since in so small a cell a further one and its images can pull the oxide's conduction band down to the Fermi level. The PAW files are Al_GW, C, Hf_sv_GW, O and Ti_sv. Where mixing didn't settle, a run went on by direct minimisation, and any error from FEXCP is that first try's.", "known_errors": "Against measurements, this study's HSE06 values (r²SCAN's at metals) were off on average by 0.32 eV (28.4%) in 55 shifts of atoms at interfaces or defects (with the right sign in 50 of the 51 of 0.3 eV or more), 0.33 eV (12.1%) in 16 shifts between layers (with the right sign in 16 of the 16 of 0.3 eV or more) and 0.42 eV (42% of a typical shift of 1 eV) in 38 lines counted from another element's or from a metal's Fermi level. Our marks are 25% with nine right signs in ten for each of the first two groups, and 0.5 eV for the third. By those, the first misses. Without GeO₂'s values, whose miss led us to change Ge's PAW file, the first group was 0.29 eV (26.6%) off, and the first misses. 49 more measured values have no calculated one. A measured peak's assignment to a bonding is itself often inferred, and some were measured on another shell, as Ga's and Ge's 3d. As a test of the frozen core, HSE06's shifts between gas molecules were set against all-electron ΔSCF in PySCF: Hf 4f was, on average over 3 shifts, 0.29 eV (21%) too large. The oxide's binding energies include this model's interface dipole, and are probably too high: against 18 measurements, such stacks' barriers for electrons in our DFT code's HSE06 were 0.8 eV off on average (25%) with oxidised interfaces and 1.3 eV (42%) with stoichiometric ones, mostly too low. In r²SCAN, in two stacks on Ru, a 4 × 4 mesh of k-points lowered the metal's line by 0.12 to 0.13 eV, which can be most of a metal atom's shift, and six of the oxide's by up to 0.06 eV (6% of a shift of 1 eV). In four stacks, twice the area moved eight of the oxide's lines by −0.07 to +0.12 eV. It raised most those whose hole draws part of an electron into the oxide, as happens where the barrier is low. ", "notes": ["No value is given where the hole and its periodic images pull an empty level of the oxide down to the Fermi level, and so draw electrons from the metal, which sudden photoemission need not do. That is so in r²SCAN, LAK and PBEsol for Hf137 and Hf140.", "A hole within 3.5 Å of the metal can take much of an electron from it. Its value is then that of this well-screened state, which lies up to about 1 eV under the poorly screened one, may hold only part of the line's intensity, and doesn't count in a mean line. That is so in r²SCAN, LAK and PBEsol for Hf258, Hf107, Hf110, Hf116 and Hf264.", "With spin, our DFT code's r²SCAN gives some of the clean stack's atoms moments of up to 0.7 μB, which these runs lack."], "conventions": "A shift is positive where the binding energy is higher, and counts from a layer's mean line in the clean stack: Hf 4f from that of the monoclinic HfO₂(001). A mean line is that of the layer's regular inner atoms, with their mean initial state and the mean screening of up to three of them. In the oxide they are those 3 to 5.5 Å from the metal, which screens them more than it would a thick film, and so unevenly that this zero is uncertain by a few tenths of an eV. A shift's initial-state part is that of the core's Kohn–Sham level in the ground state, and its final-state part is the rest, which comes from how the hole is screened. Each binding energy is calculated as a difference from the same line in a gas. A shift uses no measured value. Bader charges are our DFT code's, in r²SCAN, without the hole. Atoms keep their numbers in the clean stack. A depth counts from the plane that divides two layers, which an interface's own atoms can lie on either side of.", "mean_lines": [{"line": "Hf 4f", "layer": "monoclinic HfO₂(001)", "inner_atoms": 15, "of_which_a_hole_counts_in_the_mean": 0, "shift_eV": "the zero", "standard_deviation_of_their_initial_state_shifts_in_PBEsol_eV": 0.2}], "atoms_with_a_hole": [{"atom": "Hf107", "place": "2.6 Å into the monoclinic HfO₂(001) from the electrode's outer plane at interface 1", "bonds_angstrom": {"O106": 2.024, "O121": 2.041, "O122": 2.075, "O97": 2.097, "O127": 2.334, "Al89": 2.991}, "bader_charge": 2.35, "Hf 4f binding energy from the Fermi level, less that of gaseous HfF₄ from the vacuum, eV": {"r²SCAN": -8.81, "LAK": -8.69, "PBEsol": -8.72}, "its_gain_of_electrons_with_the_hole_in_r²SCAN": 0.58}, {"atom": "Hf110", "place": "2.7 Å into the monoclinic HfO₂(001) from the electrode's outer plane at interface 1", "bonds_angstrom": {"O119": 1.983, "O104": 2.008, "O125": 2.058, "O100": 2.093, "O130": 2.253}, "bader_charge": 2.35, "Hf 4f binding energy from the Fermi level, less that of gaseous HfF₄ from the vacuum, eV": {"r²SCAN": -9.16, "LAK": -9.04, "PBEsol": -8.99}, "its_gain_of_electrons_with_the_hole_in_r²SCAN": 0.72}, {"atom": "Hf116", "place": "2.8 Å into the monoclinic HfO₂(001) from the electrode's outer plane at interface 1", "bonds_angstrom": {"O117": 2.011, "O106": 2.083, "O125": 2.144, "O101": 2.151, "O136": 2.233, "O131": 2.491, "Al83": 3.078}, "bader_charge": 2.49, "Hf 4f binding energy from the Fermi level, less that of gaseous HfF₄ from the vacuum, eV": {"r²SCAN": -8.53, "LAK": -8.41, "PBEsol": -8.46}, "its_gain_of_electrons_with_the_hole_in_r²SCAN": 0.63}, {"atom": "Hf137", "place": "5.2 Å into the monoclinic HfO₂(001) from the electrode's outer plane at interface 1", "bonds_angstrom": {"O147": 2.025, "O136": 2.029, "O128": 2.113, "O152": 2.126, "O117": 2.247, "O122": 2.295, "O158": 2.342}, "bader_charge": 2.72}, {"atom": "Hf140", "place": "5.2 Å into the monoclinic HfO₂(001) from the electrode's outer plane at interface 1", "bonds_angstrom": {"O150": 2.023, "O131": 2.075, "O134": 2.084, "O155": 2.114, "O120": 2.16, "O161": 2.281, "O125": 2.332}, "bader_charge": 2.72}, {"atom": "Hf258", "place": "3.1 Å into the monoclinic HfO₂(001) from the electrode's outer plane at interface 2", "bonds_angstrom": {"O273": 1.981, "O268": 2.005, "O252": 2.014, "O238": 2.061, "O249": 2.105, "O243": 2.376}, "bader_charge": 2.68, "Hf 4f binding energy from the Fermi level, less that of gaseous HfF₄ from the vacuum, eV": {"r²SCAN": -8.39, "LAK": -8.22, "PBEsol": -8.44}, "its_gain_of_electrons_with_the_hole_in_r²SCAN": 0.61}, {"atom": "Hf264", "place": "2.6 Å into the monoclinic HfO₂(001) from the electrode's outer plane at interface 2", "bonds_angstrom": {"O273": 1.979, "O254": 2.004, "O248": 2.098, "O243": 2.288, "Al14": 2.911, "Ti15": 3.266}, "bader_charge": 2.02, "Hf 4f binding energy from the Fermi level, less that of gaseous HfF₄ from the vacuum, eV": {"r²SCAN": -9.02, "LAK": -8.92, "PBEsol": -8.84}, "its_gain_of_electrons_with_the_hole_in_r²SCAN": 0.94}], "PBEsol's initial-state shifts of all the Hf atoms, with no hole": [{"layer": "monoclinic HfO₂(001)", "bonded_to": "four O and one Al", "atoms": 1, "mean_eV": -0.25}, {"layer": "monoclinic HfO₂(001)", "bonded_to": "five O and one Al", "atoms": 3, "mean_eV": -0.23, "range_eV": [-0.3, -0.18]}, {"layer": "monoclinic HfO₂(001)", "bonded_to": "six O and one Al", "atoms": 2, "mean_eV": -0.09, "range_eV": [-0.16, -0.03]}, {"layer": "monoclinic HfO₂(001)", "bonded_to": "four O, one Al and one Ti", "atoms": 1, "mean_eV": -0.1}, {"layer": "monoclinic HfO₂(001)", "bonded_to": "five O", "atoms": 1, "mean_eV": -0.52}, {"layer": "monoclinic HfO₂(001)", "bonded_to": "six O", "atoms": 12, "mean_eV": -0.18, "range_eV": [-0.35, -0.07]}, {"layer": "monoclinic HfO₂(001)", "bonded_to": "seven O", "atoms": 40, "mean_eV": 0.11, "range_eV": [-0.07, 0.32]}], "median minutes for one hole on 32 CPUs, with each functional starting from the last one's orbitals": {"PBEsol": 38.0, "r²SCAN": 12.5, "LAK": 16.9}, "run_times": ["single points of the ground state in VASP, in PBEsol, then r²SCAN, then LAK (276 atoms): 4,278 s on 32 vCPUs (Intel Xeon).", "single points with a core hole in VASP, in PBEsol, then r²SCAN, then LAK, 7 runs (276 atoms): 1,965 to 7,673 s each on 32 vCPUs (AMD EPYC)."]}